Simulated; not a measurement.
{"reaction": "InCl2(NHiPr) → InCl2(NH2) + propene", "what": "Loss of an alkene from NHiPr in dichloro(isopropylamido)indium, in the gas", "ligands": {"NHiPr": "isopropylamido", "NH2": "amido"}, "about": "Each species is calculated as one uncharged molecule in vacuum, in its lowest form found, whatever its form in a real solid, liquid or vapour. Molecules are chosen to fill series, and some have never been made.", "series": ["Loss of an alkene from NHiPr in MCl2(NHiPr), in the gas", "Loss of an alkene from X in InCl2X, in the gas"], "method": {"program": "The DFT code, in Gaussian basis sets, with all electrons and scalar relativity (X2C).", "structures": "Shapes, conformers and spins were searched with the learned potential OrbMol-v2. The lowest few of each spin were then relaxed in PBE0-D3(BJ), which also gave the harmonic vibrations. That used x2c-TZVPPall on C and H, and the energies' basis on other atoms.", "energies": "Single points on those structures, each with a search for lower electronic states, in x2c-TZVPPall (quadruple zeta from K on) with added diffuse functions, and with no counterpoise correction. Open shells are unrestricted, and so is a singlet where that lowers it. Each species has the spin that is lowest in ωB97M-V, which is the main method. ωB97M(2) is a double hybrid.", "CCSD(T)": "On restricted Hartree–Fock orbitals, in x2c-TZVPPall, plus MP2's change on going to x2c-QZVPPall with added diffuse functions. Hf to Hg instead have cc-pwCVTZ-PP and cc-pwCVQZ-PP, with core potentials. The valence is correlated, with any shells just under it, and the rest is frozen. It isn't extrapolated to a complete basis.", "thermal_terms": "An ideal gas at 1 bar, of rigid rotors with PBE0-D3(BJ)'s unscaled harmonic vibrations. The entropy of modes under about 100 cm⁻¹ is damped by Grimme's formula. Only one conformer counts, so entropies and free energies of floppy molecules are rough. All the methods share these terms, and the spin–orbit shift.", "charges_and_bond_orders": "Intrinsic charges and spin populations come from the DFT code's own form of intrinsic atomic orbitals, and bond orders are Wiberg–Mayer indices in similar orbitals.", "spin_orbit_coupling": "Its shift is that of self-consistent two-component PBE0, in a triple-zeta basis with spin–orbit core potentials on heavy atoms. A light degenerate radical has its first-order lowering instead, and a free F, Cl or Br atom has its hydride's shift plus that lowering (an atom's from the DFT code's built-in PBE atom)."}, "check_against_measurements": "This kind of step is unchecked, as the check had no such case. On 16 measured enthalpies of reductive elimination (of H2, CH4, SiH4 or a halogen, mostly from groups 13 and 14), ωB97M-V is off by a mean of 11 kJ/mol (3.7%), and passes the marks that were set beforehand.", "check_of_the_search": "Of 139 random reactions that were searched again, with 2.5 times the effort and other random starts, 0 of 263 species and 2 of 32 saddles came out over 4 kJ/mol lower. The largest fall in a barrier was 41 kJ/mol (13%). The reaction enthalpies moved by a mean of 0.1 kJ/mol (0.04%). That leaves out 1 whose repeat hadn't ended.", "doubts": ["Some of these results are doubtful; see the notes after them."], "products_less_reactants": {"enthalpy_at_298_K_kJ_per_mol": {"ωB97M-V": 66.2, "PBE0-D3(BJ)": 77.2, "r²SCAN-D4": 69.6, "ωB97M(2)": 69.8, "CCSD(T)": 66.4}, "agreement": "The 5 values agree on its sign. They span 11 kJ/mol, or 17% of ωB97M-V's.", "its_parts_kJ_per_mol": {"ωB97M-V electronic energy": 77.1, "spin–orbit shift": 0.0, "PBE0-D3(BJ) zero-point energy": -13.5, "heating to 298 K": 2.6}, "PBE0-D3(BJ)_entropy_at_298_K_J_per_mol_K": 180, "ωB97M-V_Gibbs_energy_at_1_bar_kJ_per_mol": {"298 K": 13, "500 K": -26, "700 K": -66}, "D3(BJ)_dispersion's_part_of_PBE0's_value_kJ_per_mol": 13.9}, "barrier": {"path": "One step, in the reactant's spin, in which a hydrogen moves from the alkyl group's second carbon to the ligand's donor atom, whose bond to that group breaks. No other mechanism was searched, and one may be faster.", "search": "It's the lowest found in 24 tries with the learned potential OrbMol-v2, refined in PBE0-D3(BJ). Only the potential's own saddle, which lies close by, was followed downhill to both sides.", "check_against_measurements": "This kind of step is unchecked, as the check had no such case. A check on 9 measured activation energies (of β-hydride elimination from alkyls of B, Al and Ga, and of the decay of SiH4, Si2H6 and GeH4) missed its marks, as only 5 gave a saddle in PBE0. With ωB97M-V added for such saddles, 9 of the same cases give one, and ωB97M-V is off by a mean of 10 kJ/mol (6.3%), and most on Si2H6, whose saddle lies under its products. Its changes between like molecules are 83% off, and too few are clear for a verdict.", "from_the_separate_reactants_to_the_saddle_without_tunnelling": {"enthalpy_at_298_K_kJ_per_mol": {"ωB97M-V": 290.7, "PBE0-D3(BJ)": 251.6, "r²SCAN-D4": 231.9, "ωB97M(2)": 285.0, "CCSD(T)": 262.3}, "agreement": "The 5 values agree on its sign. They span 59 kJ/mol, or 20% of ωB97M-V's.", "its_parts_kJ_per_mol": {"ωB97M-V electronic energy": 306.5, "spin–orbit shift": 0.1, "PBE0-D3(BJ) zero-point energy": -15.8, "heating to 298 K": -0.1}, "PBE0-D3(BJ)_entropy_at_298_K_J_per_mol_K": 1, "ωB97M-V_Gibbs_energy_at_1_bar_kJ_per_mol": {"298 K": 290, "500 K": 290, "700 K": 290}, "D3(BJ)_dispersion's_part_of_PBE0's_value_kJ_per_mol": 0.2}, "saddle_in_PBE0-D3(BJ)": {"imaginary_wavenumber_cm⁻¹": 1863, "breaking": [{"bond": "C–H", "length_Å": 1.598, "order": 0.32}, {"bond": "N–C", "length_Å": 1.535, "order": 0.9}], "forming": [{"bond": "N–H", "length_Å": 1.193, "order": 0.55}], "moving_hydrogen's_intrinsic_charge_e": 0.27, "centre's_intrinsic_charge_e": 0.82, "atoms_Å": "In 0.000 0.000 0.000; Cl -0.653 2.252 0.064; Cl -1.551 -1.506 0.917; C 3.081 1.658 0.319; C 3.295 0.213 -0.059; C 4.230 -0.520 0.832; N 2.072 -0.629 0.329; H 2.273 2.124 -0.244; H 2.847 1.740 1.383; H 3.996 2.221 0.134; H 3.470 0.104 -1.133; H 4.760 0.034 1.598; H 2.752 -0.957 1.253; H 4.737 -1.392 0.435; H 2.129 -1.486 -0.223"}}, "rates": {"method": "Transition-state theory for this one path, with no tunnelling or recrossing. It's capped where the step or its reverse would outrun the collisions of hard spheres 5 Å across. It's the forward rate alone, in the high-pressure limit, so a small molecule at a reactor's pressure can be far slower, and a surface far faster. The rates aren't checked against measurements, and an error of 10 kJ/mol changes one 8-fold at 300 °C. The methods share their entropies, whose error can be tenfold too, and isn't in the spread.", "200 °C": {"log10_of_the_rate_per_s": {"ωB97M-V": -19.1, "PBE0-D3(BJ)": -14.7, "r²SCAN-D4": -12.6, "ωB97M(2)": -18.4, "CCSD(T)": -15.9}, "spread_across_methods_in_powers_of_ten": 6.5, "in_ωB97M-V": {"set_by": "the saddle", "ΔH_kJ_per_mol": 291, "log10_of_the_prefactor_of_exp(−ΔH/RT)_per_s": 13.0}}, "300 °C": {"log10_of_the_rate_per_s": {"ωB97M-V": -13.4, "PBE0-D3(BJ)": -9.8, "r²SCAN-D4": -8.0, "ωB97M(2)": -12.9, "CCSD(T)": -10.8}, "spread_across_methods_in_powers_of_ten": 5.4, "in_ωB97M-V": {"set_by": "the saddle", "ΔH_kJ_per_mol": 291, "log10_of_the_prefactor_of_exp(−ΔH/RT)_per_s": 13.1}}, "400 °C": {"log10_of_the_rate_per_s": {"ωB97M-V": -9.4, "PBE0-D3(BJ)": -6.3, "r²SCAN-D4": -4.8, "ωB97M(2)": -8.9, "CCSD(T)": -7.2}, "spread_across_methods_in_powers_of_ten": 4.6, "in_ωB97M-V": {"set_by": "the saddle", "ΔH_kJ_per_mol": 291, "log10_of_the_prefactor_of_exp(−ΔH/RT)_per_s": 13.2}}}, "species": [{"species": "InCl2(NHiPr)", "name": "dichloro(isopropylamido)indium", "formula": "C3H8Cl2InN", "spin": "singlet", "starts_relaxed": {"by the learned potential": 32, "by DFT, until clearly higher": 3}, "in_PBE0-D3(BJ)": {"bonds_to_the_centre": [{"ligand": "Cl", "count": 2, "distances_Å": {"In–Cl": 2.313}, "bond_order": 0.89, "relaxed_force_constant_N_per_m": 210, "ligand's_intrinsic_charge_e": -0.37}, {"ligand": "NHiPr", "count": 1, "distances_Å": {"In–N": 2.005}, "bond_order": 0.95, "relaxed_force_constant_N_per_m": 252, "ligand's_intrinsic_charge_e": -0.27}], "angles_degrees": {"Cl–In–Cl": [115], "Cl–In–N": [117, 128]}, "centre's_charge_e": {"intrinsic": 1.01, "Bader": 1.6}, "dipole_moment_D": 3.66, "highest_filled_level_eV": -7.29, "orbital_gap_eV": 5.32, "zero_point_energy_kJ_per_mol": 294.7, "entropy_at_298_K_J_per_mol_K": 438, "strongest_harmonic_infrared_bands_[cm⁻¹,km/mol]": [[373, 72], [461, 62], [1208, 56], [1302, 41], [3119, 54]], "atoms_Å": "In 0.000 0.000 0.000; Cl 0.681 -0.540 2.144; Cl -2.023 1.125 -0.130; C 3.195 -0.920 -0.831; C 2.130 -1.158 -1.884; C 1.681 -2.612 -1.897; N 1.033 -0.216 -1.704; H 3.538 0.114 -0.854; H 2.808 -1.132 0.171; H 4.052 -1.575 -0.992; H 2.569 -0.929 -2.864; H 2.513 -3.286 -2.116; H 0.904 -2.777 -2.646; H 1.275 -2.889 -0.918; H 0.425 -0.181 -2.512"}}, {"species": "InCl2(NH2)", "name": "amidodichloroindium", "formula": "H2Cl2InN", "spin": "singlet", "starts_relaxed": {"by the learned potential": 24, "by DFT, until clearly higher": 3}, "in_PBE0-D3(BJ)": {"bonds_to_the_centre": [{"ligand": "Cl", "count": 2, "distances_Å": {"In–Cl": 2.31}, "bond_order": 0.9, "relaxed_force_constant_N_per_m": 216, "ligand's_intrinsic_charge_e": -0.37}, {"ligand": "NH2", "count": 1, "distances_Å": {"In–N": 2.002}, "bond_order": 0.95, "relaxed_force_constant_N_per_m": 258, "ligand's_intrinsic_charge_e": -0.33}], "angles_degrees": {"Cl–In–Cl": [117], "Cl–In–N": [121]}, "centre's_charge_e": {"intrinsic": 1.07, "Bader": 1.62}, "dipole_moment_D": 2.83, "highest_filled_level_eV": -8.13, "orbital_gap_eV": 5.95, "zero_point_energy_kJ_per_mol": 71.8, "entropy_at_298_K_J_per_mol_K": 354, "strongest_harmonic_infrared_bands_[cm⁻¹,km/mol]": [[382, 78], [446, 128], [634, 38], [809, 34], [3673, 29]], "atoms_Å": "In 0.000 0.000 0.000; Cl 0.359 -2.025 -1.051; Cl 1.663 1.591 -0.189; N -1.755 0.426 0.864; H -1.732 1.148 1.571; H -2.277 -0.366 1.209"}}, {"species": "propene", "name": "propene", "formula": "C3H6", "smiles": "C=CC", "spin": "singlet"}], "notes_on_the_results": {"doubts": ["ωB97M-V's barrier is 28 kJ/mol above CCSD(T)'s 278 (both electronic), so the main value is unsure.", "In ωB97M-V, the saddle is a mixture of spins (⟨S²⟩ is 0.23, against 0.00 for a pure singlet), and its energy isn't corrected for that."]}, "run_times": ["search over shapes, conformers and spins, with the learned potential OrbMol-v2, 3 runs (6 to 15 atoms): 18 to 112 s each on 4 vCPUs (AMD EPYC).", "PBE0-D3(BJ) relaxations and vibrations, in the DFT code (15 atoms): 273 s on 8 vCPUs (AMD EPYC).", "single points in four functionals, with PBE0's charges and bond orders, in the DFT code, 2 runs (15 atoms): 95 to 250 s each on 8 vCPUs (AMD EPYC).", "PBE0-D3(BJ) relaxations and vibrations, in the DFT code, 2 runs (6 to 9 atoms): 12 to 189 s each on 4 vCPUs (AMD EPYC).", "single points in four functionals, with PBE0's charges and bond orders, in the DFT code, 2 runs (6 to 9 atoms): 27 to 61 s each on 4 vCPUs (AMD EPYC).", "PBE0 single points without and with spin–orbit coupling, in the DFT code, 4 runs (6 to 15 atoms): 4 to 131 s each on 4 vCPUs (AMD EPYC).", "CCSD(T) in a triple-zeta basis, and MP2 in a quadruple-zeta one, in the DFT code, 2 runs (15 atoms): 289 to 307 s each on 16 vCPUs (AMD EPYC).", "CCSD(T) in a triple-zeta basis, and MP2 in a quadruple-zeta one, in the DFT code, 2 runs (6 to 9 atoms): 7 to 21 s each on 8 vCPUs (AMD EPYC).", "search for the saddle point, with the learned potential OrbMol-v2 (15 atoms): 451 s on 4 vCPUs (AMD EPYC).", "PBE0-D3(BJ) saddle search and vibrations, in the DFT code (15 atoms): 440 s on 8 vCPUs (AMD EPYC)."]}